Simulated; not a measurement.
{"formula": "LaTiF7", "space_group": "P2_1/c", "property": "spin–orbit splittings at the band edges", "method": {"name": "r²SCAN with spin–orbit coupling", "program": "dft", "known_error": "In our tests on 11 semiconductors with no atom heavier than tellurium, r²SCAN's split-off energies were typically 5% under the measured ones (in Carrier and Wei, arXiv:cond-mat/0403409), while its gaps are usually too narrow, and its spin splittings have had only one test against measurement (Sakano et al., arXiv:1205.3005)."}, "notes": ["The bands, and so the gap, were made self-consistent with spin–orbit coupling, with no atom moved.", "The crystal has an inversion, which with time reversal keeps every level twofold, so no band's spins are split.", "The remaining notes are on the crystal's structure and ground state.", "The gap of a halide in r²SCAN is typically 25 to 35% too narrow, by our tests."], "structure": {"cell": {"a": 9.221, "b": 5.577, "c": 12.375, "beta": 118.7}, "sites": [["La", "4e", 0.1891, 0.2399, 0.2631], ["Ti", "4e", 0.2763, 0.7445, 0.0426], ["F", "4e", 0.039, 0.6167, 0.7259], ["F", "4e", 0.046, 0.7352, 0.9504], ["F", "4e", 0.2632, 0.5534, 0.163], ["F", "4e", 0.2692, 0.0152, 0.1287], ["F", "4e", 0.2875, 0.5616, 0.4241], ["F", "4e", 0.2851, 0.0332, 0.4598], ["F", "4e", 0.4932, 0.2359, 0.3655]], "relaxed_in": "r²SCAN", "starting_structure": "a guess, made by putting other elements into another crystal's structure, and relaxing or resizing it with learned potentials"}, "values": {"r²SCAN_gap_without_the_coupling_eV": 5.11, "r²SCAN_gap_with_the_coupling_eV": 5.1, "valence_top_at": "Γ", "conduction_bottom_at": "Γ", "valence_spin_splitting_meV": 0, "valence_spin_splitting_coefficient_α_eV_Å": 0, "conduction_spin_splitting_meV": 0, "conduction_spin_splitting_coefficient_α_eV_Å": 0}, "ground_state": {"method": "r²SCAN", "program": "dft", "energy_above_hull_meV_per_atom": 0, "magnetic_order": "none"}, "notes_on_the_results": {"notes": ["Without the coupling, neither edge is a threefold level that lies clear of the other bands, so no split-off energy is given."]}, "run_times": {"this_property": ["r²SCAN+SOC single point with band energies (36 atoms, 24 k-points, with a search for the band edges over many further k-points): 36 s on 16 vCPUs (AMD EPYC)."]}}